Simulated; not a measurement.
{"formula": "Fr2CoF6", "space_group": "Fm-3m", "property": "orbital make-up of the electronic states", "method": {"name": "r²SCAN+U (U = 2.3 eV on Co), with Löwdin's projections of the states", "program": "our DFT code", "known_error": "In our tests on eleven compounds of Cr to Ni, VASP's U, which acts on other orbitals than our DFT code's, gave the d states 1 to 9 points more of the valence edge, in one made the lowest empty state another band's, and moved the d states' centre up by up to 0.4 eV and the anion's p down by up to 0.6 in the five where those were compared, while another choice of orbitals often changes a share by 10 to 60% of itself."}, "notes": ["Our DFT code projects the states on free atoms' orbitals, made orthogonal by Löwdin's method, and our own script averages over energy, so counts and shares are approximate.", "A shell's centre is the mean energy of the middle 80% of its filled states, over all its element's atoms, and its marks are the means around their 10% and 90% points. Its count includes its share of the bonds, so a formally empty shell has one too.", "What a shell has below the lowest energy that is counted, as in the 2s bands of N, O and F, is left out, so its count can be short.", "Energies are from the valence-band top, and states are counted down to −12 eV. A shell may have gaps between its marks, so its centre is a mean and needn't be a level. Weight in a distant band can pull a mark far out, and the centre too.", "The U lowers the filled states of the shell that it acts on and raises the empty ones, so these figures depend on its size.", "The shares of the highest filled and the lowest empty state are means over any states that are degenerate with them. Those within 0.3 eV can differ, since a flatter band nearby can outweigh that state.", "The rest of the states lies in shells that aren't named, such as most elements' outer s, or in no orbital, as between the atoms. Most metals' empty p shells aren't projected on, so their neighbours' counts and shares take in part of that weight.", "The values leave out spin–orbit coupling.", "The remaining notes are on the crystal's structure and ground state.", "Nearly all the compounds of Fr from which the hull is built are copies of like elements' compounds, so a missing competing phase is likelier than usual.", "In our tests on five chlorides and bromides, the gap in r²SCAN with a U was up to 1.5 eV too narrow. We have tested no fluoride, whose gap may be several eV too narrow.", "With spin–orbit coupling a gap in r²SCAN+U is usually too narrow, so it needn't be nearer the real one than the gap without.", "r²SCAN+U can choose the wrong magnetic order, or give one to a crystal that really has none."], "caution": "The crystal's structure or ground state is in some doubt; see the notes after the results.", "values": {"filled_shells": {"Co 3d": {"electrons_per_atom": 6.7, "centre_eV": -3.44, "lower_mark_eV": -5.3, "upper_mark_eV": -0.3}, "F 2p": {"electrons_per_atom": 5.6, "centre_eV": -2.01, "lower_mark_eV": -4.3, "upper_mark_eV": -0.7}}, "shares_within_0.3_eV_of_the_valence_band_top_percent": {"F 2p": 52, "Co 3d": 44, "the rest": 4}, "shares_within_0.3_eV_of_the_conduction_band_bottom_percent": {"Co 3d": 81, "F 2p": 18, "the rest": 1}, "shares_of_the_highest_filled_state_percent": {"F 2p": 54, "Co 3d": 39, "the rest": 7}, "shares_of_the_lowest_empty_state_percent": {"Co 3d": 82, "F 2p": 17, "the rest": 1}, "other_spins_edge_below_the_valence_band_top_eV": 0.35, "other_spins_edge_above_the_conduction_band_bottom_eV": 0.47, "top_and_bottom_have_opposite_spins": false}, "structure": {"cell": {"a": 9.108}, "sites": [["Fr", "8c", 0.25, 0.25, 0.25], ["Co", "4a", 0, 0, 0], ["F", "24e", 0.1968, 0, 0]], "relaxed_in": "r²SCAN+U (U = 2.3 eV on Co)", "starting_structure": "a guess, made by putting other elements into another crystal's structure, with its cell estimated from like compounds, by learned potentials and a fit to DFT's volumes"}, "ground_state": {"method": "r²SCAN+U", "program": "our DFT code", "energy_above_hull_meV_per_atom": 0, "magnetic_order": "ferromagnetic", "kind_of_order_is_decided_in_this_method": false}, "notes_on_the_results": {"notes": ["The remaining notes are on the crystal's structure and ground state.", "The magnetic order is undecided, since the lowest states are too close to rank with confidence.", "The gap depends on the order: in r²SCAN+U and on the same k-points, another state, with opposed spins and no net moment, has a gap that is 0.08 eV wider.", "The electrons with a U may settle in several states, and this is the lowest that a search found in this cell."]}, "run_times": {"this_property": ["Our DFT code, r²SCAN+U single point with density of states (9 atoms, 5×5×5 k-mesh, 11×11×11 k-mesh for the density of states, spin-polarised): 37 s on 16 vCPUs (Intel Xeon)."]}}